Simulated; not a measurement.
{"formula": "Tl2Ag2USe4", "space_group": "C2/m", "property": "electric field gradients and quadrupole couplings", "method": {"name": "r²SCAN+rVV10", "program": "dft", "known_error": "In our tests on 74 crystals, none a known magnet or with a U, 83 quadrupole couplings lay typically 10% from the measured ones, but small ones can be far off, and in four salts with nearly degenerate d orbitals Fe's Mössbauer splittings were mostly 1.6 to 3 times too large."}, "notes": ["The gradients are for atoms at rest. Vzz is the tensor's principal value of largest size. A site's number counts its element's sites in the structure's order.", "Spin–orbit coupling is left out, which can move the gradients at and beside Tl and U. In our tests it moved some heavy elements' by next to nothing, and Bi's in Bi₂Se₃ by over half.", "We haven't compared a gradient at Tl with measurement, so the known error doesn't cover it.", "The gradients are those of the magnetic state, whose order, uneven filling of the orbitals or slight distortion can give a site a gradient or an asymmetry that the structure's symmetry forbids. Where it makes a site's atoms differ, the largest is given.", "The remaining notes are on the crystal's structure and ground state.", "A partly filled 5f shell has several states in r²SCAN, and a calculation can end in one that is up to 0.1 eV per atom above the lowest, with another gap and another ranking of the magnetic orders.", "The ground state's moments on uranium are the spins alone, without the orbital moments that spin–orbit coupling brings. The real moments on uranium, and their order, may be quite different, or they may vanish.", "r²SCAN puts the filled 5f levels of uranium too high and the empty ones too low, so the real gap may be much wider than r²SCAN's.", "With spin–orbit coupling a gap in r²SCAN+rVV10 is usually too narrow, so it needn't be nearer the real one than the gap without.", "r²SCAN+rVV10 can choose the wrong magnetic order, or give one to a crystal that really has none."], "caution": "Some of these results are doubtful; see the notes after them.", "structure": {"cell": {"a": 14.464, "b": 4.274, "c": 9.459, "beta": 127.14}, "sites": [["Tl", "4i", 0.3702, 0, 0.2917], ["Ag", "4i", 0.3076, 0, 0.6277], ["U", "2a", 0, 0, 0], ["Se", "4i", 0.0719, 0, 0.3539], ["Se", "4i", 0.3453, 0, 0.9383]], "relaxed_in": "r²SCAN+rVV10", "starting_structure": "a measured one from the Crystallography Open Database"}, "values": {"sites": {"Tl": {"Vzz_1e21_V_per_m2": 3.33, "asymmetry": 0.98}, "Ag": {"Vzz_1e21_V_per_m2": -1.45, "asymmetry": 0.4, "Vzz_axis": "along b"}, "U": {"Vzz_1e21_V_per_m2": null}, "Se1": {"Vzz_1e21_V_per_m2": -11.5, "asymmetry": 0.85}, "Se2": {"Vzz_1e21_V_per_m2": 10.4, "asymmetry": 0.07}}}, "ground_state": {"method": "r²SCAN+rVV10", "program": "dft", "energy_above_hull_meV_per_atom": 0, "magnetic_order": "ferromagnetic"}, "notes_on_the_results": {"notes": ["In 10²¹ V/m², Vzz comes out as +7.34 (asymmetry 0.33) at U. That isn't given as a value, since the f shell may be partly filled, and this calculation can't be relied on for which of its orbitals are filled.", "By Löwdin's projections, Ag's d orbitals hold 9.85 electrons, and dxy + dx²−y² − (dxz + dyz)/2 − dz² is −0.01, with z along the axis of Vzz. These counts move charge from anions to cations, so they compare only between sites with like neighbours, and to about 0.03 electron. A positive imbalance makes Vzz more positive, but uneven p orbitals, which aren't counted, often outweigh it.", "Where the asymmetry is near 1, Vzz's sign and axis say little."]}, "run_times": {"this_property": ["r²SCAN+rVV10 single point with electric field gradients (9 atoms, 432 k-points, spin-polarised): 6.0 min on 16 vCPUs (AMD EPYC).", "r²SCAN+rVV10 single point (9 atoms, 432 k-points, spin-polarised): 8.5 min on 16 vCPUs (AMD EPYC).", "Together these used 3.9 vCPU-hours."]}}